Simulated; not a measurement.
{"formula": "C5H4NI", "space_group": "Fdd2", "property": "orbital make-up of the electronic states", "method": {"name": "r²SCAN+rVV10, with Löwdin's projections of the states", "program": "our DFT code", "known_error": "In our tests on 61 crystals, our DFT code and VASP agreed within 0.05 eV on a centre and 1 point on a share nine times in ten, but another choice of orbitals often changes a share by 10 to 60% of itself, and typically moves a centre by 0.1 eV, or by 0.3 for an early metal's d and 0.7 for a metal's p."}, "notes": ["Our DFT code projects the states on free atoms' orbitals, made orthogonal by Löwdin's method, and our own script averages over energy, so counts and shares are approximate.", "A shell's centre is the mean energy of the middle 80% of its filled states, over all its element's atoms, and its marks are the means around their 10% and 90% points. Its count includes its share of the bonds, so a formally empty shell has one too.", "What a shell has below the lowest energy that is counted, as in the 2s bands of N, O and F, is left out, so its count can be short.", "Energies are from the valence-band top, and states are counted down to −12 eV. A shell may have gaps between its marks, so its centre is a mean and needn't be a level. Weight in a distant band can pull a mark far out, and the centre too.", "The shares of the highest filled and the lowest empty state are means over any states that are degenerate with them. Those within 0.3 eV can differ, since a flatter band nearby can outweigh that state.", "The rest of the states lies in shells that aren't named, such as most elements' outer s, or in no orbital, as between the atoms.", "These states are calculated without spin–orbit coupling, which would split I 5p.", "The remaining notes are on the crystal's structure and ground state.", "In a crystal of molecules, the gap in r²SCAN+rVV10 was typically 35 to 45% narrower than by G₀W₀ in our tests."], "values": {"filled_shells": {"C 2p": {"electrons_per_atom": 2.8, "centre_eV": -4.5, "lower_mark_eV": -9.0, "upper_mark_eV": -0.8}, "H 1s": {"electrons_per_atom": 0.7, "centre_eV": -5.63, "lower_mark_eV": -9.9, "upper_mark_eV": -2.8}, "N 2p": {"electrons_per_atom": 3.6, "centre_eV": -3.34, "lower_mark_eV": -9.1, "upper_mark_eV": -0.3}, "I 5p": {"electrons_per_atom": 4.9, "centre_eV": -1.06, "lower_mark_eV": -3.8, "upper_mark_eV": -0.2}}, "shares_within_0.3_eV_of_the_valence_band_top_percent": {"I 5p": 52, "C 2p": 22, "N 2p": 19, "H 1s": 2, "the rest": 5}, "shares_within_0.3_eV_of_the_conduction_band_bottom_percent": {"C 2p": 66, "N 2p": 23, "I 5p": 3, "the rest": 7}, "shares_of_the_highest_filled_state_percent": {"N 2p": 39, "C 2p": 26, "I 5p": 16, "H 1s": 5, "the rest": 13}, "shares_of_the_lowest_empty_state_percent": {"C 2p": 66, "N 2p": 24, "I 5p": 2, "the rest": 8}}, "structure": {"cell": {"a": 10.244, "b": 13.989, "c": 7.812}, "sites": [["C", "8a", 0, 0, 0], ["C", "16b", 0.1054, 0.0265, 0.7319], ["C", "16b", 0.1103, 0.0283, 0.9096], ["H", "16b", 0.0515, 0.3017, 0.2235], ["H", "16b", 0.06, 0.2984, 0.9082], ["N", "8a", 0, 0, 0.6432], ["I", "8a", 0, 0, 0.2696]], "relaxed_in": "r²SCAN+rVV10", "starting_structure": "a measured one from the Crystallography Open Database"}, "ground_state": {"method": "r²SCAN+rVV10", "program": "our DFT code", "energy_above_hull_meV_per_atom": 351, "magnetic_order": "none"}, "notes_on_the_results": {"notes": ["The remaining notes are on the crystal's structure and ground state.", "Its volume ends 5% smaller than in the measured structure from which it began. The calculation leaves out thermal and zero-point expansion."]}, "run_times": {"this_property": ["Our DFT code, r²SCAN+rVV10 single point with density of states (22 atoms, 5×5×5 k-mesh, 10×10×10 k-mesh for the density of states): 48 s on 16 vCPUs (AMD EPYC)."]}}